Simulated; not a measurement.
{"property": "migration barrier, by several methods", "host": "ZnSe", "host_structure": "zinc-blende", "defect": "interstitial Ar", "charge": 0, "unpaired_electrons": 0, "definition": "The highest point of the lowest path that was found on which the guest can travel without end in at least one direction, counted from the defect's lowest form (a form is a relaxed local minimum), at a fixed charge and spin. As for diffusion in equilibrium, the path needn't pass through that form, though a guest that starts there has to get out of it first. The guest may take a host atom's site while that atom stays beside it (within 3.3 Å for the lowest form, unless the path has a lower one, and about 4.7 Å on the way, or 0.3 Å more in the larger cell). It leaves out the energy to form the defect, and any trapping at others. That path is r²SCAN's, for travel in all three dimensions. Only this charge was tried. It needn't be the stable one at a given Fermi level.", "in_every_method": "The structures are r²SCAN's, in fixed supercells on the host's r²SCAN lattice, and the other methods' values are at those. A method shares the doubts of those that it builds on. There is no zero-point, thermal or spin–orbit term, and the two functionals have no added dispersion term. The values are for supercells with no spin polarisation, and a state with opposite moments on two parts of the defect can be lower.", "check_against_measurements": "Only the two functionals were set against measurements of anything like this defect. The search can miss a lower form or path, which no later method would mend, and a measured barrier can include trapping or be along a harder direction.", "methods": [{"method": "r²SCAN", "program": "dft", "how": "Plane-wave PAW DFT, on the host's r²SCAN lattice, with the supercell fixed and all atoms free. Forms were relaxed from many starts and joined by climbing-image elastic bands, in r²SCAN at 420 eV, in 64 sites with 2×2×2 k-points. The search then went on from its low forms and hops in 128 sites with one mean-value k-point. In all it took 37 relaxations and 11 bands in r²SCAN. r²SCAN's barrier is from single points on the deciding structures, at 520 eV with 2×2×2 k-points. Those runs were made earlier, and aren't among the times below.", "known_error": "It missed 10 loosely measured barriers of interstitials, most in nitrides, by 0.43 eV on average (at worst 1.15 too low).", "barrier_eV": 0.57}, {"method": "HSE06", "program": "dft", "how": "r²SCAN's value, plus the change from r²SCAN to HSE06 in self-consistent single points, in 64 sites at 520 eV with 2×2×2 k-points.", "known_error": "With its own structures it did about as well as r²SCAN on those.", "barrier_eV": 0.54}, {"method": "RPA+ on r²SCAN's orbitals", "program": "dft", "how": "r²SCAN's value, plus the change from r²SCAN to exact exchange with random-phase correlation and a local short-range correction, evaluated once on r²SCAN's orbitals. That is for the whole cell of 64 sites at 500 eV, without the cores' correlation, at the one k-point (½, ½, 0).", "known_error": "It wasn't checked on this sort of defect, and was no nearer than r²SCAN to other guests' measured barriers. Another k-point moved its change by up to 0.24 eV in a test with a small gap, and by 0.03 or less in four others.", "barrier_eV": 0.59, "each_run_with_its_scf": ["35.2 minutes on 32 vCPUs, with 25 GiB", "33.9 minutes on 32 vCPUs, with 25 GiB"]}, {"method": "RPA+ on HSE06's orbitals", "program": "dft", "how": "HSE06's value, plus the change from HSE06 to exact exchange with random-phase correlation and a local short-range correction, evaluated once on HSE06's orbitals. That is for the whole cell of 64 sites at 500 eV, without the cores' correlation, at the one k-point (½, ½, 0).", "known_error": "It wasn't checked on this sort of defect, and was no nearer than r²SCAN to other guests' measured barriers. Other k-points moved its change by up to 0.05 eV in five hops in Si and Ge.", "barrier_eV": 0.59, "each_run_with_its_scf": ["41.6 minutes on 32 vCPUs, with 33 GiB", "45.6 minutes on 32 vCPUs, with 33 GiB"]}, {"method": "CCSD(T) embedded in RPA+", "program": "dft", "how": "The value in RPA+ on HSE06's orbitals, plus the change when coupled cluster with singles, doubles and perturbative triples replaces it for a region around the defect, in the same cell and at the same k-point. It keeps about 8 to 11 virtual natural orbitals for each occupied one, with an MP2 correction for more. The rest of the crystal stays in RPA+.", "known_error": "It wasn't checked on this sort of defect, and was no nearer than r²SCAN to other guests' measured barriers. A larger region or more virtual orbitals moved it by up to 0.03 eV in five simple closed-shell hops.", "why_null": "It wasn't run, since a region of whole shells, with all the nearest neighbours of the atoms that change, would have over about 48 occupied orbitals, the limit that was set for these machines' memory.", "barrier_eV": null}], "structures": {"about": "r²SCAN's places in the smaller cell, in Å, of the atoms near the change, at the minimum and then at the saddle, where like atoms are paired by nearness. The saddle needn't lie beside the minimum, so the arrows needn't show a single hop, and an atom's periodic image may be nearer to the guest than the place that is shown.", "unit_cell_ang": [[5.666, 0.0, 0.0], [0.0, 5.666, 0.0], [0.0, 0.0, 5.666]], "supercell_ang": [[0.0, -11.332, 0.0], [-11.332, 0.0, 0.0], [0.0, 0.0, -11.332]], "atoms": ["Ar 0.00 0.00 0.00 → 0.29 -1.87 -0.96", "Zn 1.52 -1.51 -1.52 → 2.04 -0.70 -2.13", "Se 0.00 -2.97 0.00 → -0.81 -3.71 0.87", "Zn 1.43 -4.29 1.44 → 1.37 -4.36 1.53", "Se 2.90 -2.90 -2.89 → 2.91 -2.81 -2.91", "Zn -1.43 -4.29 -1.43 → -1.57 -4.42 -1.30", "Zn -1.52 -1.52 1.51 → -1.57 -1.54 1.59", "Se 2.97 0.00 0.00 → 2.91 0.07 -0.02", "Se 0.00 0.00 -2.97 → 0.03 0.27 -3.10", "Zn -1.52 1.52 -1.52 → -1.38 1.45 -1.42", "Zn 1.51 1.51 1.53 → 1.38 1.42 1.39", "Se 0.00 2.97 0.00 → 0.00 2.87 0.00", "Se -2.97 0.00 0.00 → -2.76 -0.03 0.00", "Se 0.00 0.00 2.97 → -0.02 -0.04 2.80", "Se 0.00 -5.67 2.86 → 0.04 -5.84 3.01", "Se -2.89 -2.90 2.90 → -3.03 -2.86 3.04", "Se -2.86 -5.67 0.00 → -3.03 -5.87 0.03", "Zn 4.27 -1.41 -4.27 → 4.32 -1.39 -4.30", "Zn 4.29 1.43 -1.43 → 4.32 1.47 -1.44", "Zn 1.43 1.43 -4.29 → 1.53 1.61 -4.44"]}, "run_times": ["r²SCAN single point, in the DFT code, 2 runs (65 atoms): 35 to 36 s each on 16 vCPUs (AMD EPYC).", "HSE06 single point, in the DFT code, 2 runs (65 atoms): 158 to 206 s each on 16 vCPUs (AMD EPYC).", "RPA+ single point on r²SCAN's orbitals, in the DFT code, 2 runs (65 atoms): 2,038 to 2,114 s each on 32 vCPUs (AMD EPYC).", "RPA+ single point on HSE06's orbitals, in the DFT code, 2 runs (65 atoms): 2,498 to 2,735 s each on 32 vCPUs (AMD EPYC)."]}